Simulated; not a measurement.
{"formula": "Zr2FeZn", "space_group": "P4/mmm", "property": "Bader charges", "method": {"name": "r²SCAN, with Bader's analysis of the density", "program": "our DFT code", "known_error": "In our tests on over 100 crystals, our DFT code's and VASP's mean charges of an element differed by 0.01 e in the median, and by about 0.3 e at most, in perchlorates, where our DFT code's match a calculation with all the electrons."}, "notes": ["A Bader charge is not an oxidation state: in a salt it's usually smaller, and in an alloy it also counts how the atoms share the space.", "Our own script averages the atoms' charges, and gives any maximum of the density on a bond between two like atoms of a non-metal or metalloid to those atoms.", "Electrons between the atoms, as in an electride, count as an atom's unless the density has a maximum there.", "The remaining notes are on the crystal's structure and ground state.", "r²SCAN puts the magnetic metals Cr, Fe and Co too low in energy beside many of their compounds, so one that has been made can seem unstable, most of all where that element is among its competing phases.", "r²SCAN can give a metal moments that are too large, or that the real one lacks, and can choose the wrong order."], "structure": {"cell": {"a": 4.6, "c": 3.34}, "sites": [["Zr", "2e", 0, 0.5, 0.5], ["Fe", "1a", 0, 0, 0], ["Zn", "1c", 0.5, 0.5, 0]], "relaxed_in": "r²SCAN", "starting_structure": "a calculated one from the Alexandria database"}, "values": {"mean_charges_e": {"Zr": 1.21, "Fe": -1.26, "Zn": -1.16}, "mean_basin_volumes_Å3": {"Zr": 15.8, "Fe": 19.8, "Zn": 19.3}}, "ground_state": {"method": "r²SCAN", "program": "our DFT code", "energy_above_hull_meV_per_atom": 82, "magnetic_order": "ferrimagnetic"}, "run_times": {"this_property": ["Our DFT code, r²SCAN single point with Bader charges (4 atoms, 3,168 k-points, spin-polarised): 71 s on 4 vCPUs (AMD EPYC)."]}}